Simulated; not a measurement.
{"formula": "C12H10Cl2HgN2", "space_group": "P-1", "property": "effective masses", "method": {"name": "r²SCAN+rVV10 without spin–orbit coupling or phonons, as the bare bands' conductivity masses, averaged over each edge's carriers at 300 K", "program": "The DFT code and BoltzTraP2 26.3.1"}, "notes": ["A carrier's mass is the harmonic mean over directions.", "The distance to the next band is the least at one k-point, among the states within 0.1 eV of the edge.", "Values are capped at 50 mₑ. A heavier mass is only rough, and the interpolation's noise can make it far too light.", "Coordinates of k are in the reciprocal axes of the conventional cell.", "The remaining notes are on the crystal's structure and ground state.", "In a crystal of molecules, the gap in r²SCAN+rVV10 was typically 35 to 45% narrower than by G₀W₀ in our tests."], "caution": "Some of these results are doubtful; see the notes after them.", "structure": {"cell": {"a": 7.805, "b": 8.504, "c": 9.912, "alpha": 106.16, "beta": 102.5, "gamma": 99.5}, "sites": [["N", "2i", 0.1921, 0.234, 0.1122], ["N", "2i", 0.2925, 0.0145, 0.8946], ["H", "2i", 0.0624, 0.3748, 0.4157], ["H", "2i", 0.0938, 0.0921, 0.4304], ["H", "2i", 0.1279, 0.4571, 0.2067], ["H", "2i", 0.1829, 0.8992, 0.2294], ["H", "2i", 0.2545, 0.8417, 1.0057], ["H", "2i", 0.3137, 0.0822, 0.6595], ["H", "2i", 0.3502, 0.6977, 0.8624], ["H", "2i", 0.3601, 0.8915, 0.4368], ["H", "2i", 0.3963, 0.5137, 0.6447], ["H", "2i", 0.4033, 0.61, 0.4286], ["Hg", "2i", 0.2774, 0.3103, 0.9242], ["C", "2i", 0.1045, 0.2888, 0.3333], ["C", "2i", 0.1219, 0.1316, 0.3409], ["C", "2i", 0.1405, 0.3354, 0.2164], ["C", "2i", 0.1723, 0.025, 0.2305], ["C", "2i", 0.2073, 0.0806, 0.1175], ["C", "2i", 0.2553, 0.9678, 0.9992], ["C", "2i", 0.3289, 0.904, 0.7757], ["C", "2i", 0.3335, 0.9578, 0.6552], ["C", "2i", 0.3534, 0.7431, 0.7708], ["C", "2i", 0.3593, 0.8512, 0.531], ["C", "2i", 0.3809, 0.6385, 0.6469], ["C", "2i", 0.3839, 0.6919, 0.5266], ["Cl", "2i", 0.0729, 0.3206, 0.7045], ["Cl", "2i", 0.3971, 0.629, 0.12]], "relaxed_in": "r²SCAN+rVV10", "starting_structure": "a measured one from the Crystallography Open Database"}, "values": {"electron_mass_mₑ": 2.3, "electron_masses_by_direction_mₑ": {"at 4° from [011]": 1.1, "at 4° from the normal to the bc plane": 2.8, "at 8° from [01−1]": 33}, "electron_density_of_states_mass_mₑ": 3.8, "effective_density_of_conduction_states_at_300_K_per_cm3": 1.9e+20, "conduction_bottom_at": "zone-boundary point k = (0.5, −0.5, 0.5)", "distance_to_the_next_conduction_band_eV": 0.24, "hole_mass_mₑ": 3.3, "hole_masses_by_direction_mₑ": {"at 6° from [011]": 1.2, "at 8° from the normal to the bc plane": 11, "at 10° from [01−1]": "over 50"}, "hole_density_of_states_mass_mₑ": 7.2, "effective_density_of_valence_states_at_300_K_per_cm3": 4.8e+20, "valence_top_at": "near k = (0.33, 0.2, −0.25)", "distance_to_the_next_valence_band_eV": 0.11}, "ground_state": {"method": "r²SCAN+rVV10", "program": "dft", "energy_above_hull_meV_per_atom": 258, "magnetic_order": "none"}, "notes_on_the_results": {"notes": ["Holes, whose edge lies at a point near k = (0.33, 0.2, −0.25): 1.24 mₑ at 6° from [011], 11.3 at 8° from the normal to the bc plane and 99 at 10° from [01−1], with a harmonic mean of 3.31. Their density-of-states mass, with all bands and valleys, is 7.16 mₑ. At the edge's own wavevector, the next band lies 0.27 eV lower. Among the states within 0.1 eV of the edge, that vertical distance falls to about 0.11 eV.", "The remaining notes are on the crystal's structure and ground state.", "Its volume ends 7% smaller than in the measured structure from which it began. The calculation leaves out thermal and zero-point expansion."], "on_the_method": {"known_error": "We have no test on crystals of molecules or on bands as narrow as its holes', whose masses depend strongly on the functional, and whose real carriers often hop as small polarons."}}, "run_times": {"this_property": ["r²SCAN+rVV10 single point with band energies, 6 runs (54 atoms, 18 k-points): from 11 s (bands at 1 k-point) to 49 s (bands at 320 k-points) on 16 vCPUs, summing to 3.3 min.", "BoltzTraP2, band interpolation and Boltzmann transport (54 atoms, 7 bands, 591 irreducible k-points): 8 s on 4 vCPUs (AMD EPYC).", "Together these used 54 vCPU-minutes."]}}